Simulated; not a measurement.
{"formula": "MnZr(AsO4)2", "space_group": "I-4m2", "property": "magnetocrystalline anisotropy and orbital moments", "method": {"name": "r²SCAN with spin–orbit coupling, in the projected form, by second variation", "program": "dft", "known_error": "On insulators with first-row d³ or high-spin d⁵ ions in our tests, it missed the measured anisotropy by up to 0.35 meV per magnetic atom. On eight of those in the DFT code, second variation missed by up to 0.13 meV, which was half of that crystal's measured value, and gave the wrong sign for one with a tiny anisotropy. r²SCAN has no unique form for spins that can tilt. On 60 random magnets with small cells, in the DFT code but with older PAW data and coarser k-meshes, the spin–orbit part in its multicollinear form, which we trust less, differed from the projected form's by a median of 21%, and had the other sign for 6. In the projected form, second variation came within 10% of self-consistent runs for 56 of the 58 of those that had both."}, "notes": ["Spin–orbit coupling is added to the collinear state by second variation. In r²SCAN the spin moments within atomic spheres are Mn ±4.28 μB. This calculation leaves out the U, so its moments and gap differ from the ground state's. Without spin–orbit coupling, and on a rough k-mesh, the gap is about 2.6 eV.", "The anisotropy is for 0 K, and includes the dipolar energy.", "The remaining notes are on the crystal's structure and ground state.", "In our tests on oxides of divalent Mn or Ni, the gap in r²SCAN with a U was mostly too narrow, by up to 1.8 eV.", "r²SCAN+U can choose the wrong magnetic order, or give one to a crystal that really has none."], "structure": {"cell": {"a": 6.79, "c": 6.148}, "sites": [["Mn", "2a", 0, 0, 0], ["Zr", "2c", 0, 0.5, 0.25], ["As", "2b", 0, 0, 0.5], ["As", "2d", 0, 0.5, 0.75], ["O", "8i", 0.191, 0, 0.6742], ["O", "8i", 0.3173, 0, 0.0628]], "relaxed_in": "r²SCAN+U (U = 1.7 eV on Mn)", "starting_structure": "a calculated one from the Alexandria database"}, "values": {"anisotropy_constant_MJ_per_m3": 0.028, "anisotropy_energy_meV_per_magnetic_atom": 0.024, "easy_axis": "[110]", "hard_axis": "[1 −1 0]", "direction_is_clear_of_the_known_error": false}, "ground_state": {"method": "r²SCAN+U", "program": "dft", "energy_above_hull_meV_per_atom": 0, "magnetic_order": "antiferromagnetic"}, "notes_on_the_results": {"notes": ["In the calculated order, spins are opposed in half of the Mn–Mn pairs at 5.70 Å and in none at 6.15 Å. The real crystal's pattern can be another.", "The easiest direction comes out as [110]. Spins along c cost 0.0245 meV per magnetic atom more, and along [1 −1 0], the hardest, 0.0512. The barrier between the first two is K = 0.0276 MJ/m³. K is less than semilocal functionals usually miss by in an insulator, so which direction is easier isn't settled. The order has less symmetry than the crystal, and this is for the domain whose spins are reversed by the shortest step along [1 −1 1] and kept by that along [111].", "In meV per magnetic atom, the energy along c less that along [110] is made of +0.0167 from spin–orbit coupling in second variation and +0.0077 from the dipolar fields between the atoms (without a sample's shape). Half the change in each element's spin–orbit energy is Mn +0.0154, Zr +0.0000, As +0.0059, O −0.0041. That splits what two elements cause together equally between them, and would add up to the first part if second order were exact.", "Orbital moments projected on orthogonalised (Löwdin) atomic orbitals are all under 0.002 μB.", "The dipolar part is summed over the spin density of the run without spin–orbit coupling. It leaves out each atom's field on itself, taking an atom to be all the points that lie nearest to it. With touching spheres as the atoms, it would be +0.0012 meV per magnetic atom, in place of +0.0077.", "In its projected form, r²SCAN sees the spin density only along the direction that is being tested, so a tilt of the spins away from that direction has no exchange field.", "The finest k-mesh has 256 points, with a smearing of 0.05 eV. The directions are compared by their free energies at that smearing. The PAW data and the cutoff, of 594 eV, are the defaults of the DFT code."]}, "run_times": {"this_property": ["r²SCAN single point (24 atoms, 32 k-points, spin-polarised): 69 s on 4 vCPUs (Intel Xeon).", "NumPy and SciPy, dipolar sum over the spin density: 47 s on 4 vCPUs (Intel Xeon).", "r²SCAN single point with force-theorem magnetic anisotropy, continued from the converged state, 2 runs (24 atoms, 32 k-points, spin-polarised): 3.7 min and 9.5 min (256-point k-mesh for the non-self-consistent bands) on 4 vCPUs (Intel Xeon).", "Together these used 61 vCPU-minutes."]}}